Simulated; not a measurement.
{"formula": "SrHf4N6", "space_group": "Cmcm", "property": "effective masses", "method": {"name": "r²SCAN without spin–orbit coupling or phonons, as the bare bands' conductivity masses, averaged over each edge's carriers at 300 K", "program": "The DFT code and BoltzTraP2 26.3.1", "known_error": "In our tests against HSE06 with spin–orbit coupling, r²SCAN's mean masses were 8% off for the electrons of 12 semiconductors and 13% off for the holes of nine, which were mostly too light."}, "notes": ["A carrier's mass is the harmonic mean over directions.", "The distance to the next band is the least at one k-point, among the states within 0.1 eV of the edge.", "Coordinates of k are in the reciprocal axes of the conventional cell."], "values": {"electron_mass_mₑ": 0.69, "electron_masses_by_direction_mₑ": {"along a": 0.35, "along b": 1.1, "along c": 1.7}, "electron_density_of_states_mass_mₑ": 0.77, "effective_density_of_conduction_states_at_300_K_per_cm3": 1.7e+19, "conduction_bottom_at": "zone-boundary point k = (0, 1, 0)", "distance_to_the_next_conduction_band_eV": 0.0, "hole_mass_mₑ": 1.4, "hole_masses_by_direction_mₑ": {"along a": 0.54, "along b": 3.4, "along c": 13}, "hole_density_of_states_mass_mₑ": 2.4, "effective_density_of_valence_states_at_300_K_per_cm3": 9.1e+19, "valence_top_at": "zone-boundary point k = (0, 1, 0)", "distance_to_the_next_valence_band_eV": 0.0}, "structure": {"cell": {"a": 3.204, "b": 10.674, "c": 16.805}, "sites": [["Sr", "4c", 0, 0.1514, 0.25], ["Hf", "8f", 0, 0.1025, 0.6387], ["Hf", "8f", 0, 0.3687, 0.547], ["N", "4a", 0, 0, 0], ["N", "4c", 0, 0.8301, 0.25], ["N", "8f", 0, 0.2646, 0.0789], ["N", "8f", 0, 0.4742, 0.6491]], "relaxed_in": "r²SCAN", "starting_structure": "a calculated one from the Alexandria database"}, "ground_state": {"method": "r²SCAN", "program": "dft", "energy_above_hull_meV_per_atom": 0, "magnetic_order": "none"}, "notes_on_the_results": {"notes": ["The remaining notes are on the crystal's structure and ground state.", "At its size, the gap in r²SCAN is typically 20 to 40% too narrow, by our tests, and can be under half the real one."]}, "run_times": {"this_property": ["r²SCAN single point with band energies, 6 runs (22 atoms, 80 k-points): from 19 s (bands at 54 k-points) to 44 s (bands at 320 k-points) on 16 vCPUs (AMD EPYC), summing to 2.9 min.", "BoltzTraP2, band interpolation and Boltzmann transport (22 atoms, 6 bands, 556 irreducible k-points): 13 s on 4 vCPUs (Intel Xeon).", "Together these used 48 vCPU-minutes."]}}